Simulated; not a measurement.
{"formula": "Tl3U2NpTe6", "space_group": "C2/m", "property": "altermagnetism and spin splitting", "method": {"name": "r²SCAN+rVV10", "program": "dft", "known_error": "Its classing of a given order agreed with a second analysis for all 137 antiferromagnets in our tests, so it is as sure as the calculated order and structure."}, "notes": ["The values leave out spin–orbit coupling.", "The remaining notes are on the crystal's structure and ground state.", "A partly filled 5f shell has several states in r²SCAN, and a calculation can end in one that is up to 0.1 eV per atom above the lowest, with another gap and another ranking of the magnetic orders.", "The moments on uranium and neptunium are the spins alone, without the orbital moment, which opposes the spin and is usually as large or larger. The real moments on uranium and neptunium, and their order, may be quite different, or they may vanish.", "The ground state's band edges weren't searched for again with spin–orbit coupling, so its gap with that may be too wide. The ground state's two gaps alone don't show whether spin–orbit coupling has inverted the bands.", "With spin–orbit coupling a gap in r²SCAN+rVV10 is usually too narrow, unless the bands are inverted, so it needn't be nearer the real one than the gap without.", "r²SCAN+rVV10 can choose the wrong magnetic order, or give one to a crystal that really has none."], "caution": "The crystal's structure or ground state is in some doubt; see the notes after the results.", "structure": {"cell": {"a": 7.787, "b": 13.475, "c": 8.545, "beta": 107.61}, "sites": [["Tl", "2a", 0, 0, 0], ["Tl", "4g", 0, 0.3328, 0], ["U", "4h", 0, 0.1663, 0.5], ["Np", "2d", 0, 0.5, 0.5], ["Te", "4i", 0.2406, 0, 0.7224], ["Te", "8j", 0.2407, 0.3334, 0.7218]], "relaxed_in": "r²SCAN+rVV10", "starting_structure": "a calculated one from the Alexandria database"}, "values": {"is_altermagnet": false, "largest_spin_moment_within_a_sphere_μB": 3.88}, "ground_state": {"method": "r²SCAN+rVV10", "program": "dft", "energy_above_hull_meV_per_atom": 0, "magnetic_order": "antiferromagnetic"}, "notes_on_the_results": {"notes": ["In the calculated order, spins are parallel out to 7.78 Å, and opposed in all of the Np–Np pairs at 8.54 Å and in all of the Np–U pairs at 8.55 Å. The real crystal's pattern can be another.", "It isn't an altermagnet, since a translation takes one spin's atoms to the other's, which makes the two spins' bands the same at every k-point. None of the orders that were searched is one.", "The remaining notes are on the crystal's structure and ground state.", "In r²SCAN+rVV10, a gap as narrow as this crystal's is often half the real one, or less."]}}